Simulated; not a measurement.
{"formula": "PrRu4As12", "space_group": "Im-3", "property": "orbital make-up of the electronic states", "method": {"name": "r²SCAN, with Löwdin's projections of the states", "program": "our DFT code", "known_error": "In our tests on 61 crystals, our DFT code and VASP agreed within 0.05 eV on a centre and 1 point on a share nine times in ten, but another choice of orbitals often changes a share by 10 to 60% of itself, and typically moves a centre by 0.1 eV, or by 0.3 for an early metal's d and 0.7 for a metal's p."}, "notes": ["Our DFT code projects the states on free atoms' orbitals, made orthogonal by Löwdin's method, and our own script averages over energy, so counts and shares are approximate.", "A shell's centre is the mean energy of the middle 80% of its filled states, over all its element's atoms, and its marks are the means around their 10% and 90% points. Its count includes its share of the bonds, so a formally empty shell has one too.", "Energies are from the Fermi level, and states are counted down to −12 eV, or −17 for Pr 5d, As 4s and As 4p. A shell may have gaps between its marks, so its centre is a mean and needn't be a level. Weight in a distant band can pull a mark far out, and the centre too.", "Densities of states are of both spins, and are converged to about 5%, except beside narrow peaks and in dips. Those at the Fermi level are averaged over about 0.1 eV, so beside a steep edge they take in its tail.", "The rest of the states lies in shells that aren't named, such as most elements' outer s, or in no orbital, as between the atoms. Most metals' empty p shells aren't projected on, so their neighbours' counts and shares take in part of that weight.", "The d shell of Pr is wide enough to take in part of the neighbours' states, so its weight in the filled states and at the Fermi level can be too high.", "The remaining notes are on the crystal's structure and ground state.", "Pr is calculated as trivalent, with its 4f electrons held in the core, so their moment and levels are left out. Its PAW file is pslibrary's, regenerated with an added f projector that was set by agreement with VASP."], "values": {"filled_shells": {"Pr 5d": {"electrons_per_atom": 2.1, "centre_eV": -3.32, "lower_mark_eV": null, "upper_mark_eV": -0.7}, "Ru 4d": {"electrons_per_atom": 7.4, "centre_eV": -2.09, "lower_mark_eV": -5.1, "upper_mark_eV": -0.5}, "As 4s": {"electrons_per_atom": 1.6, "centre_eV": -10.79, "lower_mark_eV": -13.2, "upper_mark_eV": -6.0}, "As 4p": {"electrons_per_atom": 3.3, "centre_eV": -3.26, "lower_mark_eV": -7.4, "upper_mark_eV": -0.7}}, "states_at_the_fermi_level_per_eV_per_atom": 0.39, "mean_states_per_eV_per_atom_in_ranges_from_the_fermi_level": {"−1.5 to 0 eV": 0.91, "−0.3 to 0 eV": 0.39, "0 to 0.3 eV": 0.16, "0 to 1.5 eV": 0.13}, "shares_at_the_fermi_level_percent": {"As 4p": 67, "Ru 4d": 24, "As 4s": 2, "Pr 5d": 2, "the rest": 5}, "states_at_the_fermi_level_per_eV_per_atom_of_its_element": {"Pr 5d": 0.12, "Ru 4d": 0.4, "As 4s": 0.011, "As 4p": 0.37}}, "structure": {"cell": {"a": 8.541}, "sites": [["Pr", "2a", 0, 0, 0], ["Ru", "8c", 0.25, 0.25, 0.25], ["As", "24g", 0, 0.1496, 0.3499]], "relaxed_in": "r²SCAN", "starting_structure": "a calculated one from the Materials Project"}, "ground_state": {"method": "r²SCAN", "program": "our DFT code", "energy_above_hull_meV_per_atom": 1, "magnetic_order_without_4f_moments": "none"}, "notes_on_the_results": {"notes": ["Part of Pr 5d lies far down, among the s bands, which pull its lower mark down to −10.3 eV, so that isn't given as a value.", "Within 1.5 eV of the Fermi level the density of states, per eV and atom and averaged over about 0.1 eV, is highest (1.32) at −1.10 eV. It stays above half of that from −2.48 to −0.28 eV, which reaches beyond those 1.5 eV. Within 1.5 eV of the Fermi level it is lowest (0.006) at +0.95 eV."]}, "run_times": {"this_property": ["Our DFT code, r²SCAN single point with density of states (17 atoms, 6×6×6 k-mesh, 11×11×11 k-mesh for the density of states): 25 s on 16 vCPUs (AMD EPYC)."]}}